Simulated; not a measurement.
{"formula": "Ti2Ga2Al", "space_group": "Cmc2_1", "property": "relaxed structure and formation energy", "method": {"name": "r²SCAN", "program": "dft", "known_error": "On alloys and other crystals with few anions or none in our tests, it missed measured formation enthalpies by 0.05 eV per atom and volumes by 1.5% on average. Its competing phases and elements may have used any of our builds. Put on one zero, their energies agreed within 0.13 meV per atom in nine of ten, but about one magnetic run in fifty ended in another state."}, "notes": ["A learned potential took the relaxation's first steps, and DFT finished it. No distortion of lower symmetry was looked for, except any that an order of spins or orbitals brings, so the crystal may be unstable against one.", "The hull is built from a list of measured and predicted phases of these elements, in the same method. Most of those were relaxed by a learned potential and then loosely by DFT, which in a few left the potential's cell as it was.", "In our tests the cohesive energies of 22 transition metals missed by 0.4 eV per atom on average, and a compound carries its elements' errors in proportion.", "The states at the Fermi level are averaged over about 0.1 eV.", "A label such as Ti1 counts that element's sites, in the structure's order.", "The formation energy is relative to ω-Ti (lower in r²SCAN than its usual form), α-Ga and fcc Al."], "values": {"formation_energy_eV_per_atom": -0.46, "energy_above_hull_meV_per_atom": 41, "cohesive_energy_eV_per_atom": 4.19, "band_gap_eV": 0.0, "states_at_fermi_level_per_eV_per_atom": 0.55, "unenhanced_sommerfeld_coefficient_mJ_per_K2_per_mol_of_atoms": 1.29, "density_g_per_cm3": 5.51, "volume_Å3_per_atom": 15.81, "magnetic_order": "none", "dimensions_of_bonding": 3, "is_polar": true, "nearest_neighbours_Å": {"Ti–Ga": 2.56, "Ga–Al": 2.61}, "neighbours": {"Ti1": "6 Ga (2 at 2.67, 2 at 2.73 and 2 at 2.75 Å), 3 Al (1 at 2.74, 1 at 2.81 and 1 at 2.87 Å) and 3 Ti (2 at 3.03 and 1 at 3.29 Å)", "Ti2": "5 Ga at 2.56 to 2.91 Å, 3 Al (2 at 2.84 and 1 at 2.86 Å) and 3 Ti (2 at 3.03 and 1 at 3.29 Å)", "Ga1": "6 Ti at 2.56 to 2.91 Å, 2 Al at 2.61 Å and 1 Ga at 2.78 Å", "Ga2": "5 Ti (2 at 2.67, 2 at 2.75 and 1 at 2.89 Å), 4 Al (2 at 2.71 and 2 at 3.14 Å) and 3 Ga at 2.78 Å", "Al": "6 Ga (2 at 2.61, 2 at 2.71 and 2 at 3.14 Å) and 6 Ti at 2.74 to 2.87 Å"}, "shortest_distances_of_other_pairs_Å": {"Al–Al": 3.95}, "lowest_mixture_of_other_formulas": [{"formula": "Ti4Ga5Al", "space_group": "P4/m", "share_of_atoms": 0.667, "formation_energy_eV_per_atom": -0.505, "structure_is_from": "OQMD"}, {"formula": "TiAl2", "space_group": "I4_1/amd", "share_of_atoms": 0.2, "formation_energy_eV_per_atom": -0.471, "structure_is_from": "the Materials Project"}, {"formula": "TiGa", "space_group": "P4/mmm", "share_of_atoms": 0.133, "formation_energy_eV_per_atom": -0.527, "structure_is_from": "the Materials Project"}], "energy_above_that_mixture_meV_per_atom": 41}, "structure": {"cell": {"a": 3.953, "b": 14.582, "c": 5.483}, "sites": [["Ti", "4a", 0, 0.0836, 0], ["Ti", "4a", 0, 0.2865, 0.2639], ["Ga", "4a", 0, 0.3252, 0.743], ["Ga", "4a", 0, 0.484, 0.2248], ["Al", "4a", 0, 0.1131, 0.5069]], "relaxed_in": "r²SCAN", "before_relaxation": {"source": "a calculated one from the Alexandria database", "space_group": "Cmc2_1", "cell": {"a": 3.991, "b": 14.64, "c": 5.514}, "sites": [["Ti", "4a", 0, 0.0839, 0], ["Ti", "4a", 0, 0.2867, 0.2634], ["Ga", "4a", 0, 0.3246, 0.7419], ["Ga", "4a", 0, 0.4838, 0.2254], ["Al", "4a", 0, 0.1137, 0.5073]]}}, "notes_on_the_results": {"notes": ["Another structure of this formula, one from OQMD in space group P4/m, lies 33 meV per atom below the crystal. That structure has a formation energy of −0.493 eV per atom and 15.5 Å³ per atom, and is listed with 10 atoms in its primitive cell. On its own mesh of k-points, that structure's gap is zero in r²SCAN.", "No lower state came from starting with parallel or opposed spins."]}, "run_times": {"relaxation_and_ground_state": ["The learned potential PET-MAD, first guess at the structure, which DFT may not use (10 atoms): 12 s on 4 vCPUs (AMD EPYC).", "r²SCAN single point, 8 runs (10 atoms): from 14 s (216 k-points, light settings) to 34 s (216 k-points, spin-polarised, light settings) on 4 vCPUs (Intel Xeon), summing to 3.8 min.", "r²SCAN single point, 4 runs (spin-polarised, light settings): from 8 s to 20 s (both of those: 20 atoms, 120 k-points) on 16 vCPUs, summing to 62 s.", "r²SCAN relaxation (10 atoms, 240 k-points, 6 steps): 11 s on 16 vCPUs (Intel Xeon).", "r²SCAN single point with band energies (10 atoms, 320 k-points, bands at 235 k-points): 14 s on 16 vCPUs (Intel Xeon).", "Together these used 39 vCPU-minutes."]}}